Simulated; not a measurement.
{"material": "amorphous C₆₁H₃₉ at 1.731 g/cm³", "family": "covalent amorphous films", "design": {"base": "C", "second": "H", "second_percent": 39, "third": null, "third_percent": 0, "fourth": null, "fourth_percent": 0, "packing": 68}, "nominal_atomic_percent": {"C": 61.0, "H": 39.0}, "method": "One cell of this glass, which learned potentials quenched from the melt and DFT then relaxed. One cell's values scatter about the glass's. Springs hindered gas molecules from forming while it was hot, and where there is Si they also hinder any O from bonding to C or H. The density is an input. So fast a quench leaves far more dangling bonds than a real film has, and the composition may really crystallise or unmix. VASP then calculated the cells in r²SCAN+rVV10 at one k-point, without spin. A cell counts as relaxed if no force is over 0.15 eV/Å. A learned potential proposes how the ions follow a strain or a field, and directions in which it slides are pinned. That can leave one cell's modulus a fifth too high. The moduli are Voigt's averages, an upper bound. Neighbours are counted within 0.4 Å of the sum of their covalent radii but not across four-membered rings, and their means are over the atoms other than hydrogen. The mean bond length averages each kind of bond's median, and leaves out bonds to hydrogen. The formation energy is from the elements' crystals and molecules, whose runs had their own cutoff and k-meshes, with no correction. The electrons' responses are plain r²SCAN's. The spectrum is of independent electrons on a finer mesh, with the empty bands raised by HSE06's shift. The index is at 633 nm, from ε∞ in a finite field, with that spectrum's dispersion. A defect's absorption can pull a cell's index below √ε∞.", "check_against_measurements": {"summary": "Against measurements on deposited films, at their measured densities, this method's mean error, and its root-mean-square error in a change, were: Young's modulus 15% high and 31% (9 cases, and 4 with no value); index 31% high and 76% (10 cases, and 7 with no value); dielectric constant κ 4% low and 23% (13 cases, and 1 with no value). Over amorphous materials of all sorts, they were 1% high and 2% for 50 bond lengths, and 1% high and 13% for 53 coordination numbers. The index did no better than predicting no change. No formation energy or thermal conductivity was compared.", "properties": {"Young's modulus": {"bar": "missed, with an error in a change of 31%, against a bar of 22% and 143% for predicting no change", "least_change_taken_as_resolved": "37%"}, "dielectric constant κ": {"bar": "missed, with an error in a change of 23%, against a bar of 15% and 40% for predicting no change", "least_change_taken_as_resolved": "27%"}, "mean bond length": {"bar": "missed, with an error in a change of 2.7% among films, against a bar of 2% and 22% for predicting no change", "least_change_taken_as_resolved": "4%"}, "mean coordination number": {"bar": "missed, with an error in a change of 13% (15% among films), against a bar of 10% and 69% for predicting no change", "least_change_taken_as_resolved": "17%"}}, "failed": {"refractive index": "an error in a change of 76%, against a bar of 3.5% and 18% for predicting no change"}}, "atoms_in_the_cell": {"C": 84, "H": 54}, "density_g_per_cm3": 1.731, "youngs_modulus_gpa": 87.184, "mean_coordination": 3.238, "mean_bond_length_angstrom": 1.428, "formation_energy_ev_per_atom": 0.14, "pressure_gpa": 5.246, "bulk_modulus_gpa": 62.789, "shear_modulus_gpa": 34.363, "hse06_gap_between_levels_at_gamma_ev": 0.679, "failures": ["It gave no response to a field. Its gap in r²SCAN is under 0.25 eV, which is too narrow for a finite field."], "structure_from_the_learned_potential": {"cubic_cell_side_angstrom": 10.066, "positions_angstrom": {"C": [[5.352, 7.465, 9.477], [7.697, 4.599, 2.754], [7.702, 8.379, 3.487], [4.689, 8.742, 6.006], [8.603, 2.903, 8.552], [1.955, 1.791, 8.095], [9.083, 0.897, 2.095], [1.233, 7.204, 3.244], [9.983, 6.679, 6.647], [1.768, 9.695, 5.728], [1.111, 1.93, 1.212], [5.557, 8.34, 0.44], [0.417, 4.807, 5.227], [5.295, 9.531, 8.521], [9.861, 3.201, 2.991], [2.507, 8.528, 0.167], [8.373, 8.36, 6.364], [1.068, 0.858, 0.179], [1.666, 5.218, 7.315], [0.38, 7.246, 0.239], [0.686, 5.567, 6.383], [8.898, 8.388, 7.83], [9.965, 7.329, 7.871], [4.4, 6.5, 6.509], [1.629, 1.823, 6.741], [6.563, 2.657, 7.216], [0.647, 6.79, 8.897], [3.871, 4.1, 6.917], [1.613, 5.799, 8.591], [1.061, 3.562, 5.042], [1.045, 8.558, 0.402], [6.834, 8.752, 2.466], [9.567, 0.696, 6.039], [5.186, 8.156, 8.263], [0.835, 0.671, 6.15], [2.424, 6.243, 3.134], [5.601, 2.099, 4.864], [7.26, 6.055, 2.777], [8.196, 5.227, 9.51], [8.547, 9.684, 5.588], [5.997, 5.135, 7.635], [4.364, 0.253, 3.834], [9.046, 9.964, 0.991], [6.108, 7.867, 1.691], [4.031, 8.189, 4.945], [2.158, 9.667, 4.458], [8.423, 9.489, 4.098], [6.285, 2.836, 5.751], [8.001, 2.004, 7.54], [4.712, 5.242, 7.056], [7.892, 6.969, 3.635], [2.522, 4.137, 6.877], [5.624, 2.034, 9.444], [1.458, 0.815, 8.934], [4.79, 4.411, 2.432], [6.736, 4.022, 7.851], [1.579, 4.248, 0.389], [8.887, 1.991, 6.305], [9.063, 4.328, 3.307], [5.51, 0.922, 0.357], [9.037, 7.158, 5.756], [9.433, 5.174, 4.377], [2.424, 5.236, 9.717], [4.471, 0.639, 2.482], [5.692, 1.727, 7.989], [5.439, 1.251, 1.749], [3.112, 5.926, 4.408], [0.4, 9.72, 0.58], [7.917, 4.057, 8.662], [4.981, 0.804, 4.975], [0.803, 2.854, 3.889], [6.22, 6.471, 1.955], [5.018, 0.038, 6.166], [5.232, 5.47, 1.434], [9.722, 2.248, 1.794], [5.472, 9.706, 9.926], [3.774, 6.797, 5.204], [4.866, 7.725, 6.994], [3.467, 9.108, 3.964], [8.807, 0.575, 3.394], [1.972, 3.04, 0.748], [1.819, 3.072, 6.15], [8.763, 6.44, 4.619], [5.305, 0.481, 7.525]], "H": [[5.333, 3.492, 2.276], [2.431, 2.664, 8.504], [8.089, 8.175, 8.539], [9.047, 1.384, 4.059], [3.33, 4.756, 9.348], [1.637, 1.445, 2.04], [3.005, 2.739, 0.587], [6.49, 6.066, 7.876], [3.156, 6.661, 2.439], [1.035, 7.49, 4.268], [2.962, 9.507, 0.218], [7.021, 4.001, 3.374], [9.065, 5.087, 0.069], [3.332, 8.667, 2.98], [4.305, 3.129, 6.749], [1.56, 0.117, 3.716], [5.581, 4.945, 0.537], [4.934, 4.731, 3.46], [9.372, 7.333, 0.403], [4.367, 6.031, 1.104], [5.379, 6.403, 9.532], [3.741, 4.164, 2.299], [0.753, 6.52, 0.954], [6.493, 2.636, 9.73], [1.378, 8.112, 2.672], [8.265, 2.24, 5.447], [6.766, 9.795, 2.234], [5.477, 2.556, 3.898], [3.079, 4.899, 4.735], [8.357, 6.105, 8.896], [1.169, 9.964, 8.435], [2.732, 6.041, 0.312], [0.55, 4.523, 0.564], [4.787, 2.737, 9.604], [8.569, 9.044, 1.306], [6.647, 3.794, 5.39], [7.593, 0.131, 5.803], [8.481, 0.29, 0.134], [2.351, 9.196, 6.493], [9.563, 2.679, 8.996], [9.282, 9.37, 8.105], [2.762, 8.101, 9.263], [9.595, 2.798, 6.405], [7.352, 5.459, 0.085], [2.091, 5.304, 2.696], [7.575, 4.197, 1.749], [7.295, 8.175, 6.369], [9.154, 2.728, 0.989], [1.389, 1.967, 3.735], [6.226, 1.858, 2.18], [7.865, 0.985, 7.904], [2.997, 7.897, 0.91], [3.76, 0.116, 1.857], [0.337, 6.738, 2.86]]}}, "structure_relaxed_by_dft": {"cubic_cell_side_angstrom": 10.066, "positions_angstrom": {"C": [[5.351, 7.452, 9.464], [7.668, 4.575, 2.768], [7.697, 8.359, 3.473], [4.666, 8.732, 6.016], [8.675, 2.95, 8.487], [1.972, 1.788, 8.101], [9.07, 0.906, 2.053], [1.183, 7.248, 3.264], [9.956, 6.661, 6.667], [1.78, 9.7, 5.774], [1.153, 1.918, 1.207], [5.54, 8.337, 0.439], [0.418, 4.81, 5.217], [5.269, 9.53, 8.532], [9.856, 3.201, 2.979], [2.491, 8.516, 0.262], [8.352, 8.352, 6.368], [1.083, 0.851, 0.187], [1.669, 5.227, 7.314], [0.353, 7.235, 0.259], [0.68, 5.566, 6.388], [8.87, 8.387, 7.84], [9.941, 7.324, 7.887], [4.389, 6.482, 6.489], [1.62, 1.837, 6.745], [6.608, 2.654, 7.206], [0.629, 6.786, 8.91], [3.885, 4.093, 6.891], [1.607, 5.799, 8.596], [1.067, 3.572, 5.026], [1.011, 8.551, 0.436], [6.83, 8.74, 2.46], [9.571, 0.691, 6.019], [5.175, 8.147, 8.264], [0.838, 0.674, 6.17], [2.34, 6.25, 3.133], [5.612, 2.081, 4.861], [7.226, 6.033, 2.792], [8.194, 5.23, 9.524], [8.549, 9.678, 5.58], [6.009, 5.134, 7.631], [4.379, 0.223, 3.825], [8.997, 10.022, 0.905], [6.104, 7.856, 1.683], [3.986, 8.176, 4.961], [2.136, 9.66, 4.492], [8.447, 9.473, 4.081], [6.296, 2.831, 5.743], [8.054, 2.037, 7.494], [4.728, 5.231, 7.034], [7.868, 6.955, 3.639], [2.534, 4.142, 6.862], [5.807, 2.003, 9.447], [1.453, 0.815, 8.928], [4.718, 4.463, 2.487], [6.766, 4.03, 7.836], [1.6, 4.255, 0.411], [8.887, 1.996, 6.23], [9.05, 4.318, 3.296], [5.538, 0.927, 0.362], [8.998, 7.133, 5.773], [9.424, 5.168, 4.377], [2.429, 5.248, 9.726], [4.591, 0.503, 2.488], [5.739, 1.717, 7.988], [5.413, 1.292, 1.706], [3.058, 5.925, 4.399], [0.378, 9.725, 0.564], [7.972, 4.094, 8.611], [4.985, 0.795, 4.987], [0.811, 2.859, 3.877], [6.204, 6.458, 1.955], [5.008, 0.041, 6.173], [5.201, 5.462, 1.442], [9.72, 2.25, 1.78], [5.455, 9.692, 9.932], [3.722, 6.784, 5.206], [4.857, 7.718, 6.988], [3.432, 9.105, 3.981], [8.869, 0.538, 3.371], [2.002, 3.038, 0.736], [1.827, 3.072, 6.142], [8.738, 6.42, 4.636], [5.315, 0.484, 7.53]], "H": [[5.249, 3.531, 2.389], [2.438, 2.664, 8.521], [8.051, 8.184, 8.549], [9.189, 1.325, 4.032], [3.344, 4.775, 9.362], [1.66, 1.452, 2.06], [3.035, 2.74, 0.543], [6.486, 6.079, 7.868], [3.071, 6.633, 2.414], [0.992, 7.497, 4.302], [2.941, 9.498, 0.347], [7.001, 3.975, 3.4], [9.082, 5.104, 0.066], [3.285, 8.651, 3.003], [4.313, 3.121, 6.692], [1.538, 0.12, 3.753], [5.564, 4.894, 0.571], [4.858, 4.838, 3.501], [9.339, 7.317, 0.415], [4.358, 6.033, 1.073], [5.416, 6.388, 9.522], [3.665, 4.223, 2.343], [0.729, 6.503, 0.971], [6.808, 2.4, 9.69], [1.368, 8.175, 2.731], [8.23, 2.181, 5.372], [6.775, 9.786, 2.229], [5.483, 2.537, 3.891], [3.043, 4.888, 4.695], [8.283, 6.163, 8.973], [1.151, 9.964, 8.429], [2.727, 6.072, 0.305], [0.573, 4.531, 0.621], [5.149, 2.865, 9.652], [8.476, 9.107, 1.162], [6.636, 3.798, 5.372], [7.592, 0.125, 5.796], [8.498, 0.402, 0.033], [2.368, 9.198, 6.542], [9.612, 2.713, 8.979], [9.262, 9.372, 8.106], [2.785, 8.112, 9.355], [9.578, 2.823, 6.264], [7.341, 5.357, 0.121], [1.964, 5.314, 2.712], [7.534, 4.169, 1.76], [7.266, 8.194, 6.358], [9.192, 2.746, 0.957], [1.392, 1.963, 3.726], [6.002, 2.129, 2.055], [7.933, 1.021, 7.892], [2.95, 7.868, 1.015], [4.037, 9.886, 1.856], [0.271, 6.834, 2.847]]}}, "run_times": ["melt and quenches on learned NEPs in LAMMPS, and an anneal on PET-MAD-S 1.6, 6 runs (138 to 139 atoms): 8,367 to 8,531 s each on 4 vCPUs (AMD EPYC).", "r²SCAN+rVV10 relaxation in VASP, 6 runs (138 to 139 atoms): 575 to 871 s each on 16 vCPUs (AMD EPYC).", "r²SCAN response to a field in VASP, with no result, 3 runs: 86 to 1,855 s each on 16 vCPUs (AMD EPYC, Intel Xeon).", "r²SCAN+rVV10 elastic constants in VASP, 6 runs (138 to 139 atoms): 653 to 1,190 s each on 16 vCPUs (AMD EPYC, Intel Xeon).", "HSE06 levels in VASP, 4 runs (138 to 139 atoms): 73 to 513 s each on 16 vCPUs (AMD EPYC).", "r²SCAN optical spectrum in VASP, 4 runs (138 to 139 atoms): 439 to 583 s each on 16 vCPUs (AMD EPYC).", "r²SCAN response to a field in VASP (138 atoms): 3,620 s on 16 vCPUs (AMD EPYC).", "r²SCAN+rVV10 force constants in VASP (138 atoms): 971 s on 16 vCPUs (AMD EPYC)."]}